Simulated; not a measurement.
{"formula": "BaP2S6", "space_group": "C2/c", "property": "relaxed structure and formation energy", "method": {"name": "r²SCAN+rVV10", "program": "dft"}, "notes": ["The hull is built from a list of measured and predicted phases of these elements, in the same method. Most of those were relaxed by a learned potential and then loosely by DFT, which in a few left the potential's cell as it was.", "A label such as S1 counts that element's sites, in the structure's order.", "The formation energy is relative to bcc Ba, black P (measured enthalpies usually start from red P or else from white P, which lies higher) and orthorhombic S₈.", "Our list of phases has no other structure of this formula, so none was compared.", "The gap in r²SCAN+rVV10 is typically 20 to 30% too narrow, by our tests."], "caution": "Some of these results are doubtful; see the notes after them.", "structure": {"cell": {"a": 12.05, "b": 13.77, "c": 5.678, "beta": 99.83}, "sites": [["Ba", "4e", 0, 0.1369, 0.25], ["P", "8f", 0.2044, 0.4257, 0.1773], ["S", "8f", 0.1262, 0.0804, 0.7825], ["S", "8f", 0.1239, 0.3123, 0.0284], ["S", "8f", 0.1455, 0.4405, 0.506]], "relaxed_in": "r²SCAN+rVV10", "before_relaxation": {"source": "a calculated one from the Alexandria database", "space_group": "C2/c", "cell": {"a": 12.445, "b": 13.98, "c": 5.771, "beta": 97.55}, "sites": [["Ba", "4e", 0, 0.1359, 0.25], ["P", "8f", 0.2131, 0.4259, 0.2015], ["S", "8f", 0.1225, 0.0813, 0.7725], ["S", "8f", 0.1334, 0.3144, 0.0633], ["S", "8f", 0.1563, 0.4422, 0.5316]]}}, "values": {"formation_energy_eV_per_atom": -0.781, "energy_above_hull_meV_per_atom": 82, "cohesive_energy_eV_per_atom": 3.87, "band_gap_eV": 2.38, "gap_is_direct": false, "least_direct_gap_eV": 2.61, "density_g_per_cm3": 2.8, "volume_Å3_per_atom": 25.79, "magnetic_order": "none", "dimensions_of_bonding": 3, "is_polar": false, "nearest_neighbours_Å": {"P–S": 1.95, "Ba–S": 3.21}, "neighbours": {"Ba": "8 S at 3.21 to 3.37 Å", "P": "4 S at 1.95 to 2.15 Å", "S1": "1 P at 2.02 Å and 3 Ba (1 at 3.24, 1 at 3.35 and 1 at 3.37 Å)", "S2": "1 P at 1.95 Å and 1 Ba at 3.21 Å", "S3": "2 P at 2.12 and 2.15 Å (110° apart)"}, "lowest_mixture_of_other_formulas": [{"formula": "Ba2P2S6", "space_group": "P2_1/c", "share_of_atoms": 0.556, "formation_energy_eV_per_atom": -1.402, "structure_is_from": "the Materials Project"}, {"formula": "P2S7", "space_group": "P-1", "share_of_atoms": 0.25, "formation_energy_eV_per_atom": -0.174, "structure_is_from": "the Materials Project"}, {"formula": "P4S10", "space_group": "P-1", "share_of_atoms": 0.194, "formation_energy_eV_per_atom": -0.209, "structure_is_from": "the Materials Project"}], "energy_above_that_mixture_meV_per_atom": 82}, "notes_on_the_results": {"notes": ["DFT reaches this structure both by itself and after a learned potential has taken the relaxation's first steps. No distortion of lower symmetry was looked for, except any that an order of spins or orbitals brings, so the crystal may be unstable against one.", "In a separate calculation of its elastic constants at 0 K, a strain lowered the structure's energy, so it came out mechanically unstable. These values are for it undistorted.", "Through its 8 S, Ba shares faces with 2 Ba, edges with 2 Ba, and corners with 8 P. Through its 4 S, P shares corners with 4 Ba and 2 P (P–S–P 110°).", "No moments survive from a start with parallel spins.", "The band gap is indirect, from Γ to a point near k = (0.52, 0, 0.41). The least direct gap lies at a point near k = (0.67, 0, 0.4). Here k is in the reciprocal axes of the conventional cell."], "on_the_method": {"known_error": "On compounds with a large volume per atom in our tests, it missed measured formation enthalpies by 0.06 eV per atom and volumes by 1.7% on average. Its competing phases and elements may have used any of our builds. Put on one zero, their energies agreed within 0.13 meV per atom in nine of ten, but about one magnetic run in fifty ended in another state."}}, "run_times": {"relaxation_and_ground_state": ["The learned potential PET-MAD, first guess at the structure, which DFT may not use (18 atoms): 11 s on 4 vCPUs (AMD EPYC).", "r²SCAN+rVV10 single point, 3 runs (18 atoms): from 7 s (24 k-points, spin-polarised) to 9 s (90 k-points) on 16 vCPUs (AMD EPYC), summing to 24 s.", "r²SCAN+rVV10 relaxation, 2 runs (18 atoms, 7 steps): 11 s (24 k-points) and 13 s (16 k-points) on 16 vCPUs (AMD EPYC).", "r²SCAN+rVV10 single point with band energies, 3 runs (18 atoms, 24 k-points): from 8 s (bands at 34 k-points) to 15 s (bands at 79 k-points) on 16 vCPUs (AMD EPYC), summing to 35 s.", "Together these used 23 vCPU-minutes."]}}